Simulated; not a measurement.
{"formula": "FeSO4·2H2O", "space_group": "Pccn", "property": "magnetic ground state among collinear orders", "method": {"name": "r²SCAN+U (U = 2.5 eV on Fe)", "program": "dft", "known_error": "On oxides and halides with a U in our tests, it told rightly whether a magnet has a net moment or is an antiferromagnet in 158 of 184, missed measured ordered moments by 0.3 μB on average, and gave an order to 10 of 11 that really have none. Its competing phases and elements may have used one too. Put on one zero, their energies agreed within 0.13 meV per atom in nine of ten, but about one magnetic run in fifty ended in another state."}, "notes": ["The moments are spins alone, and a site's is that within a sphere whose radius is about 0.4 of its atom's shortest bond.", "In our tests on oxides, the gap in r²SCAN with a U missed measured ones by 0.5 eV on average, and was about as often too wide as too narrow."], "caution": "Some of these results are doubtful; see the notes after them.", "values": {"magnetic_order": "antiferromagnetic", "kind_of_order_is_decided_in_this_method": true, "net_moment_μB_per_formula_unit": 0.0, "site_moments_μB": {"Fe": [3.49, -3.49]}, "list_of_orders": [{"order": "the ground state's order (spins opposed in all of the Fe–Fe pairs at 5.19 Å, none at 5.32 Å and all at 6.16 Å)", "energy_meV_per_magnetic_atom": -1.1}, {"order": "spins opposed in half of the Fe–Fe pairs at 5.19 Å, half at 5.32 Å and all at 6.16 Å", "energy_meV_per_magnetic_atom": -1.0}, {"order": "spins opposed in none of the Fe–Fe pairs at 5.19 Å, all at 5.32 Å and all at 6.16 Å", "energy_meV_per_magnetic_atom": -1.0}, {"order": "spins opposed in half of the Fe–Fe pairs at 5.19 Å, half at 5.32 Å and half at 6.16 Å", "energy_meV_per_magnetic_atom": -0.8}, {"order": "parallel spins", "energy_meV_per_magnetic_atom": 0}]}, "structure": {"cell": {"a": 5.879, "b": 8.548, "c": 8.866}, "sites": [["Fe", "4a", 0, 0, 0], ["H", "8e", 0.0865, 0.6467, 0.0028], ["H", "8e", 0.1358, 0.5937, 0.1699], ["S", "4c", 0.25, 0.25, 0.2318], ["O", "8e", 0.0508, 0.2071, 0.1359], ["O", "8e", 0.1896, 0.1137, 0.8251], ["O", "8e", 0.1894, 0.5879, 0.0671]], "relaxed_in": "r²SCAN+U (U = 2.5 eV on Fe)", "starting_structure": "a calculated one from the Materials Cloud three-dimensional crystals database, as copied in the data set Massive Atomic Diversity"}, "ground_state": {"method": "r²SCAN+U", "program": "dft", "energy_above_hull_meV_per_atom": 21}, "notes_on_the_results": {"notes": ["By their coarse meshes of k-points, the list's energies can be several meV off.", "Spins are opposed in all of the Fe–Fe pairs at 5.19 Å and in none at 5.32 Å. The spins form alternating (010) layers, 4.3 Å apart.", "This is the lowest state found from 15 collinear starts. The list's distances and energies, per Fe, are from rougher runs with fewer k-points, on the structure relaxed from parallel spins. With the full k-points, and relaxed only where that promised a gain, this state lies 1.1 meV per Fe below parallel spins. Relaxing this order promised next to no gain, so its structure is the one to which the parallel start relaxed. The list leaves out further states, from −0.7 up.", "The electrons with a U may settle in several states, and this is the lowest that a search found in this cell."]}}